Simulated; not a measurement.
{"subject": "Diffusion of one Au adatom on monolayer WS₂ under 3% of biaxial tension", "series": ["Adatoms on monolayer WS₂ under 3% of biaxial tension, in which the adatom changes", "Au adatoms on monolayer WS₂, under strain, in which the biaxial strain changes"], "substrate": "The cell has W₁₆S₃₂ and one adatom, in 13.06 × 13.06 Å at 60°, and is 18.6 Å high. The sheet is free-standing, with no atom held, and its unstrained r²SCAN+rVV10 lattice constant is 3.170 Å. The clean slab was relaxed in each semilocal method, also from one random shake, which found nothing lower by over 0.02 eV.", "method": {"r²SCAN+rVV10": "Plane-wave PAW in the DFT code, with a cutoff of 450 eV (the middle of a smooth one), 2 × 2 k-points centred on Γ, Gaussian smearing of 0.01 eV extrapolated to zero, and a dipole correction. Spin is collinear, with a free moment. Each site and saddle is converged to 0.03 eV/Å on DFT's own forces, and each saddle's DFT curvature along its path is negative or nearly zero, unless a doubt says otherwise. Forces had an SCF tolerance of 1e-6 eV an atom, which is looser than the default. Each energy had the default, and the program's search for lower electronic states.", "rev-vdW-DF2": "Converged in the same way at its own lattice constant (+0.1%), with a cutoff of 420 eV. Its points began at r²SCAN+rVV10's, and it had no search of its own for other sites or paths.", "PBEsol": "Converged in the same way at its own lattice constant (-0.8%), with a cutoff of 420 eV. r²SCAN+rVV10's points didn't give its barriers, so it had a search of its own, from those paths.", "HSE06+D3(BJ)": "Single points on r²SCAN+rVV10's structures, at 420 eV, with the search for lower electronic states. D3 has its published weights, under which its coefficients can jump along a path, so the barriers are HSE06's without it. Only each route's highest saddle was repeated.", "search": "The learned potential PET-MAD-S v1.6.0, corrected to this case's 10 r²SCAN+rVV10 points, proposed the structures. From 6 unlike places it found 1 site and traced 1 path between sites. Exchange with the surface's atoms isn't covered. Every energy here is DFT's, but which sites a saddle joins, and the stability of each point in other directions, rest on that corrected potential.", "left_out": "The energies have no zero-point or thermal part, and no spin–orbit coupling. The cell is neutral, and the surface has no defects but those named."}, "known_errors": ["Against 87 measured barriers on flat faces, mostly of metals, r²SCAN+rVV10's median error is 26% (0.08 eV), more often too high than too low, which misses our mark of 20%. Between cases that share an adatom or a substrate and differ by over 0.1 eV, it has the right order in 169 of 186 pairs, with a mean error of 47% of the mean difference. The measurements have errors too, and those of different laboratories sometimes differ severalfold. Only 9 of them aren't on metals (Ge(001), Si(001), TiO2(110), graphene), and there the median error is 31% (0.09 eV), or 26% in PBEsol.", "Against 26 measured adsorption energies of metal atoms, nearly all on metals, r²SCAN+rVV10's median error is 26% (0.53 eV; always guessing the measured median gives 15%), and it binds too strongly in 21. That misses our mark of 10%.", "A harder search from other starts, begun on another potential, was made for 10 random cases of this sort. It changed 1 of 8 barriers by over 0.03 eV (+0.03 eV), and 1 more had a value in only one of the searches. Rearranged structures are only met by chance, and it met one over 0.1 eV below the usual search's lowest in none of those cases. In one its lowest site was 0.4 eV (15%) higher.", "In 5 random cases on sheets, a wider cell changed barriers by a mean of 0.01 eV (2% of their mean size) and at most 0.02 eV, and adsorption energies by a mean of 0.03 eV (1% of their mean size) and at most 0.08 eV. In 1 case the larger cell gave no barrier."], "meanings": "An adsorption energy is from the clean slab and the free atom, and is negative where the atom binds. A barrier for hopping is the highest saddle on the lowest route that was found from the adatom's lowest site to a copy of it, less that site's energy. A structure counts as rearranged, and not as a site, if an atom of the slab has left its place, or if the adatom lies over 2 Å below where it would touch the slab from above (by covalent radii).", "energies_eV": {"barrier for hopping, in the easiest direction": {"r²SCAN+rVV10": 0.099, "rev-vdW-DF2": 0.063, "PBEsol": 0.011, "HSE06": 0.091}, "adsorption energy": {"r²SCAN+rVV10": -0.974, "rev-vdW-DF2": -0.839, "PBEsol": -0.933, "HSE06+D3(BJ)": -0.882}}, "agreement_between_methods": ["The barrier for hopping spans 0.088 eV among these 4 methods, or 133% of their mean size.", "The adsorption energy spans 0.135 eV among these 4 methods, or 15% of their mean size.", "They agree on the sign of each energy that more than one of them gives."], "rates_per_second": {"about": "At 25, 100, 250 and 400 °C, for crossing one copy of that saddle from the site that its barrier counts from, by transition-state theory with no tunnelling or recrossing. The prefactors haven't been checked against measurements, and an error of 0.1 eV in a barrier changes a rate 49-fold at 25 °C and 5.6-fold at 400 °C.", "hopping, in the easiest direction": {"prefactor": "6.2e12, 7.8e12, 1.1e13, 1.4e13 (assumed to be kT/h, so these rates may be tenfold off or more)", "note": "The barrier is under 3 kT from 25 °C in rev-vdW-DF2 and PBEsol, and from 100 °C in HSE06, and from 250 °C in r²SCAN+rVV10. The motion is then no longer by separate hops, and the rate is only a scale.", "r²SCAN+rVV10": "1.3e11, 3.6e11, 1.2e12, 2.5e12", "rev-vdW-DF2": "5.3e11, 1.1e12, 2.7e12, 4.7e12", "PBEsol": "4.0e12, 5.5e12, 8.5e12, 1.2e13", "HSE06": "1.8e11, 4.6e11, 1.4e12, 2.9e12", "fastest_over_slowest": "31, 15, 7, 4.6"}}, "routes_in_r²SCAN+rVV10": {"barrier for hopping, in the easiest direction": "Routes of this height span the whole plane. On the corrected potential one of them has 1 move, of 3.3 Å, and advances by (-1.6, 2.8) Å."}, "sites_and_saddles_in_r²SCAN+rVV10": {"lowest site": {"place": "the site above S", "nearest_neighbours_A": "1 S at 2.32", "height_over_the_clean_slab's_outermost_atom_A": 2.28, "most_displaced_atom_of_the_slab": "S, by 0.03 Å", "adatom's_Bader_charge_e": -0.08, "adatom's_Hirshfeld_moment_muB": 0.67, "cell's_moment_muB": 1.0, "highest_filled_and_lowest_empty_level_at_the_sampled_k_points_from_the_vacuum_eV": {"r²SCAN+rVV10": [-5.24, -4.46], "HSE06+D3(BJ)": [-5.17, -4.24]}, "atoms_around_the_adatom_A": "Au 0.00 0.00 0.00; S -0.12 -0.04 -2.31; S 3.14 -0.04 -2.28; S 1.51 2.79 -2.28; S 1.51 -2.87 -2.28; S -1.76 2.79 -2.28; S -1.76 -2.87 -2.28; S -3.39 -0.04 -2.28"}, "saddle of the hop": {"energy_over_the_lowest_site_eV": 0.099, "place": "0.4 Å from a hexagon's centre", "nearest_neighbours_A": "2 S at 2.64, 1 S at 3.05, 1 W at 3.86", "height_over_the_clean_slab's_outermost_atom_A": 2.03, "most_displaced_atom_of_the_slab": "S, by 0.02 Å", "adatom's_Bader_charge_e": 0.0, "adatom's_Hirshfeld_moment_muB": 0.59, "cell's_moment_muB": 1.0, "highest_filled_and_lowest_empty_level_at_the_sampled_k_points_from_the_vacuum_eV": {"r²SCAN+rVV10": [-5.25, -4.67], "HSE06+D3(BJ)": [-5.2, -4.31]}, "adatom's_rough_share_of_the_motion_along_the_path": 0.97, "atoms_around_the_adatom_A": "Au 0.00 0.00 0.00; S 1.27 -1.13 -2.02; S -0.35 1.67 -2.02; S -1.98 -1.14 -2.02; W 1.29 0.74 -3.56; S 2.92 1.68 -2.02; W -0.35 -2.08 -3.55; W -1.98 0.74 -3.55"}}, "in_the_other_searches": {"PBEsol": {"lowest site": {"place": "0.8 Å from a hexagon's centre", "nearest_neighbours_A": "1 S at 2.36", "size_of_the_adatom's_moment_muB": 0.56}, "saddle of the easiest hop": {"place": "0.3 Å from the site above S", "nearest_neighbours_A": "1 S at 2.30", "size_of_the_adatom's_moment_muB": 0.61}}}, "clean_surface": {"band_edges_on_a_Γ_centred_3x3_mesh_from_the_vacuum_eV": {"r²SCAN+rVV10": [-5.75, -4.52], "HSE06+D3(BJ)": [-5.95, -4.36]}, "the_same_at_the_k_points_of_the_adatom's_runs,_which_can_miss_the_edges": {"r²SCAN+rVV10": [-5.75, -4.23], "HSE06+D3(BJ)": [-5.95, -4.04]}}, "free_atom": {"moment_muB": {"r²SCAN+rVV10": 1.0, "rev-vdW-DF2": 1.0, "PBEsol": 1.0, "HSE06+D3(BJ)": 1.0}}, "run_times": ["r²SCAN+rVV10 scan of a sheet's lattice constant in the DFT code (3 atoms): 13 s on 8 vCPUs (AMD EPYC).", "r²SCAN+rVV10 relaxation of a clean slab (48 atoms): 110 s on 16 vCPUs (AMD EPYC).", "search for sites and paths on the learned potential PET-MAD-S v1.6.0 (49 atoms): 44 s on 8 vCPUs (Intel Xeon).", "r²SCAN+rVV10 single points that steer the search in the DFT code, 3 runs (49 atoms): 9 to 11 s each on one H100.", "search for sites and paths on the learned potential PET-MAD-S v1.6.0, corrected to the DFT points so far, 5 runs (49 atoms): 62 to 150 s each on 8 vCPUs (AMD EPYC, Intel Xeon).", "r²SCAN+rVV10 points that settle a minimum, and its search for lower states, in the DFT code, 2 runs (49 atoms): 30 to 32 s each on one H100.", "r²SCAN+rVV10 points that settle a saddle, and its search for lower states, in the DFT code (49 atoms): 32 s on one H100.", "r²SCAN+rVV10 single point of a clean slab, with the search for lower states, in the DFT code (48 atoms): 198 s on 16 vCPUs (Intel Xeon).", "r²SCAN+rVV10 states of a free atom in the DFT code (1 atoms): 21 s on 8 vCPUs (AMD EPYC).", "r²SCAN+rVV10 single point of a clean slab, for its band edges, in the DFT code (48 atoms): 8 s on one H100.", "r²SCAN+rVV10 single points for the adatom's vibrations in the DFT code, 2 runs (49 atoms): 21 to 29 s each on one H100.", "rev-vdW-DF2 scan of a sheet's lattice constant in the DFT code (3 atoms): 23 s on 8 vCPUs (AMD EPYC).", "rev-vdW-DF2 relaxation of a clean slab, 2 runs (48 atoms): 14 to 92 s each on 16 vCPUs (AMD EPYC, AMD EPYC 9755).", "rev-vdW-DF2 single point of a clean slab, with the search for lower states, in the DFT code (48 atoms): 46 s on 16 vCPUs (AMD EPYC).", "rev-vdW-DF2 states of a free atom in the DFT code (1 atoms): 17 s on 8 vCPUs (AMD EPYC).", "rev-vdW-DF2 points that settle a minimum, and its search for lower states, in the DFT code, 2 runs (49 atoms): 29 to 37 s each on one H100.", "rev-vdW-DF2 points that settle a saddle, and its search for lower states, in the DFT code (49 atoms): 36 s on one H100.", "PBEsol scan of a sheet's lattice constant in the DFT code (3 atoms): 12 s on 8 vCPUs (AMD EPYC).", "PBEsol relaxation of a clean slab, 2 runs (48 atoms): 10 to 62 s each on 16 vCPUs (AMD EPYC, AMD EPYC 9755).", "PBEsol single point of a clean slab, with the search for lower states, in the DFT code (48 atoms): 61 s on 16 vCPUs (Intel Xeon).", "PBEsol states of a free atom in the DFT code (1 atoms): 10 s on 8 vCPUs (AMD EPYC).", "PBEsol points that settle a minimum, and its search for lower states, in the DFT code, 3 runs (49 atoms): 22 to 51 s each on one H100.", "PBEsol points that settle a saddle, and its search for lower states, in the DFT code, 2 runs (49 atoms): 34 to 37 s each on one H100.", "PBEsol single points that steer the search in the DFT code (49 atoms): 10 s on one H100.", "HSE06+D3(BJ) single point of a clean slab, with the search for lower states, in the DFT code (48 atoms): 33 s on one H100.", "HSE06+D3(BJ) states of a free atom in the DFT code (1 atoms): 19 s on 8 vCPUs (AMD EPYC).", "HSE06+D3(BJ) single point of a clean slab, for its band edges, in the DFT code (48 atoms): 16 s on one H100.", "HSE06+D3(BJ) single points, with the search for lower states, in the DFT code (49 atoms): 56 s on one H100."]}